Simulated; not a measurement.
{"series": "Core levels after adsorption of the hydrides of Ge, As, Se and Br on bare monoclinic HfO₂(-111)", "what_changes": "the element", "about": "These values are gathered from the members' own records, and the series may have further members that aren't given here. A pair of members is compared in the methods that have both. The methods disagree on it if two put it in opposite orders, each by more than any stated margin, and it's otherwise too close to tell if one is within that margin. Signs are counted likewise. A percentage is null where the mean size is within the margin. Agreement between methods doesn't show that they're right.", "quantities": [{"quantity": "shift of the named atom's line from the free molecule's, in eV", "methods_and_checks": ["Plane-wave PAW DFT in VASP 6.6.1, as the difference of total energies with and without a core hole, corrected on a surface for the hole's periodic images. Each functional takes the same structure, which r²SCAN+rVV10 in our DFT code relaxed, mostly from a learned potential's proposal. Each element's binding energies are tied to one measured line, so the functionals' agreement on their size shows little, and it's their changes between members that test them. The runs have a frozen core, and on our test molecules r²SCAN's 2p shifts of Al, Si, P and S were on average 6 to 7% larger than all-electron PySCF's, by up to 0.6 eV, and some metals' were off by as large a share or more. A small shift whose initial- and final-state parts nearly cancel can be off by a larger one. A member with unlike atoms of an element gives the sort that its note names. Unless the quantity names an element, that atom can be of another element from one member to the next, as the one that binds comes first. Outside metals each face has its own zero, its vacuum level, so a change of binding energy between faces includes that of their potentials, and spectra wouldn't show it as it stands. Members can differ in their site and coverage, and their own records have the known errors."], "members": [{"member": "AsH3", "note": "3d5/2 of As in AsH3, bonded to 3 H, and to Hf of the surface; counted from free AsH3's As bonded to 3 H; its sort is unchecked against measurements", "r²SCAN": -0.4, "HSE06": -0.34, "PBEsol": -0.46}, {"member": "HBr", "note": "3d5/2 of Br in HBr, bonded to H, and to Hf of the surface; counted from free HBr's Br bonded to H; its sort is unchecked against measurements", "r²SCAN": -0.47, "HSE06": -0.44, "PBEsol": -0.56}], "agreement": {"margin": 0.1, "all methods": {"on_each_member's_sign": {"agree": 2, "disagree": 0}, "on_each_pair's_order": {"agree": 0, "disagree": 0, "too_close_to_tell": 1}}, "HSE06 against r²SCAN": {"on_each_member's_sign": {"agree": 2, "disagree": 0}, "on_each_pair's_order": {"agree": 0, "disagree": 0, "too_close_to_tell": 1}, "mean_difference": 0.045, "mean_absolute_difference_as_percent_of_the_mean_size": 10.3, "mean_absolute_difference_in_changes_between_members_as_percent_of_their_mean_size": null}, "PBEsol against r²SCAN": {"on_each_member's_sign": {"agree": 2, "disagree": 0}, "on_each_pair's_order": {"agree": 0, "disagree": 0, "too_close_to_tell": 1}, "mean_difference": -0.075, "mean_absolute_difference_as_percent_of_the_mean_size": 17.2, "mean_absolute_difference_in_changes_between_members_as_percent_of_their_mean_size": null}}}, {"quantity": "shift from the substrate's own line, of a surface atom that the species has changed, in eV", "methods_and_checks": ["Plane-wave PAW DFT in VASP 6.6.1, as the difference of total energies with and without a core hole, corrected on a surface for the hole's periodic images. Each functional takes the same structure, which r²SCAN+rVV10 in our DFT code relaxed, mostly from a learned potential's proposal. Each element's binding energies are tied to one measured line, so the functionals' agreement on their size shows little, and it's their changes between members that test them. The runs have a frozen core, and on our test molecules r²SCAN's 2p shifts of Al, Si, P and S were on average 6 to 7% larger than all-electron PySCF's, by up to 0.6 eV, and some metals' were off by as large a share or more. A small shift whose initial- and final-state parts nearly cancel can be off by a larger one. A member with unlike atoms of an element gives the sort that its note names. Unless the quantity names an element, that atom can be of another element from one member to the next, as the one that binds comes first. Outside metals each face has its own zero, its vacuum level, so a change of binding energy between faces includes that of their potentials, and spectra wouldn't show it as it stands. Members can differ in their site and coverage, and their own records have the known errors."], "members": [{"member": "AsH3", "note": "4f7/2 of surface Hf bonded to 6 O, and to As of the species; its sort is unchecked against measurements", "r²SCAN": 0.2, "HSE06": 0.21, "PBEsol": 0.18}, {"member": "HBr", "note": "4f7/2 of surface Hf bonded to 6 O, and to Br of the species; its sort is unchecked against measurements", "r²SCAN": 0.28, "HSE06": 0.31, "PBEsol": 0.26}], "agreement": {"margin": 0.1, "all methods": {"on_each_member's_sign": {"agree": 2, "disagree": 0}, "on_each_pair's_order": {"agree": 0, "disagree": 0, "too_close_to_tell": 1}}, "HSE06 against r²SCAN": {"on_each_member's_sign": {"agree": 2, "disagree": 0}, "on_each_pair's_order": {"agree": 0, "disagree": 0, "too_close_to_tell": 1}, "mean_difference": 0.02, "mean_absolute_difference_as_percent_of_the_mean_size": 8.3, "mean_absolute_difference_in_changes_between_members_as_percent_of_their_mean_size": null}, "PBEsol against r²SCAN": {"on_each_member's_sign": {"agree": 2, "disagree": 0}, "on_each_pair's_order": {"agree": 0, "disagree": 0, "too_close_to_tell": 1}, "mean_difference": -0.02, "mean_absolute_difference_as_percent_of_the_mean_size": 8.3, "mean_absolute_difference_in_changes_between_members_as_percent_of_their_mean_size": null}}}]}